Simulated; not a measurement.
{"material": "amorphous SiO₂/largely crystalline HfO₂ with an oxide layer of 75% Al and 25% Li", "family": "dipole layers between amorphous silica and largely crystalline hafnia", "design": {"dopant": "Al", "codopant": "Li", "share": 25}, "added_cations_1e14_per_cm2": {"Al": 5.44, "Li": 1.81}, "method": "Learned potentials made this structure. NEP89 quenched the two films, and PET-MAD relaxed them, and then, with every mass set to 25 u, melted the middle of the stack at 5000 K, held it at 3200 K for 4.5 ps, cooled it to 1400 K in 9 ps and then to 100 K, and relaxed it. r²SCAN at 500 eV (PAW, Γ point, dipole correction) then relaxed it for up to 12 steps, towards 0.12 eV/Å. Atoms tagged 0 stayed where the potentials put them, and those tagged 2 moved as one body. The undoped stacks' and crystalline oxides' values were calculated beforehand in the DFT code, with the same PAW files. A threshold shift is the vacuum step of a blank, which is the same stack with a layer of HfO₂, less this stack's.", "check_against_measurements": "This method missed its check: for six elements, differences between mean shifts were 0.32 V off, where 0.25 was allowed and predicting no change gives 0.44. That supports a large change's direction, and not its size. The other quantities are unchecked. Measured with Al alone, in other stacks: +40 mV for each 10¹⁴/cm² (Suarez-Segovia et al., IEEE Electron Device Letters), and +0.12 V for 0.56 nm of its oxide (Zheng et al., IEEE Transactions on Electron Devices, 2022). No measured shift was compared for Li.", "limits": "There is no silicon channel, gate metal or fixed charge, and the layer was put at the interface by hand. The potentials have no explicit long-range electrostatics. PET-MAD's energies favour large dipoles more than r²SCAN's do, so it probably exaggerates differences between layers. The slab's free faces can set its gap. The melt's height is fixed by an assumed volume for each oxide, which the added thickness mostly repeats.", "note": "This is one small glass. Its step scatters from glass to glass by 0.6 to 1.2 V, depending on the layer, so only the mean of many is a prediction. A state's shares are as the DFT code divides it among the atoms, and another division would give other shares.", "zero_of_the_shifts": "The blank only adds HfO₂ to HfO₂, which should shift nothing, yet its vacuum step lies 0.26 ± 0.05 V from that of the stack with no layer, for an unknown cause. So the zero of these shifts is unsure by about that much, and those from the blank were mostly more negative than the measured ones.", "threshold_shift_of_all_cells_V": {"mean": -0.305, "standard_error": 0.081, "cells": 128, "mean_from_the_stack_with_no_layer": -0.041}, "r2SCAN": {"vacuum_step_hafnia_less_silica_eV": 0.868, "slab_gap_eV": 3.263, "highest_filled_state_shares": {"O": 0.95, "Si": 0.0, "Hf": 0.05, "Al": 0.0, "Li": 0.0}, "lowest_empty_state_shares": {"O": 0.69, "Si": 0.27, "Hf": 0.0, "Al": 0.01, "Li": 0.03}, "threshold_shift_V": -1.866, "largest_force_left_eV_per_angstrom": 0.109, "dopants": {"Al": {"effective_coordination_number": 3.99, "oxygen_bond_angstrom": 1.792, "share_of_its_oxygens_on_Si": 0.43, "share_of_its_oxygens_on_Hf": 0.57}, "Li": {"effective_coordination_number": 3.05, "oxygen_bond_angstrom": 2.104, "share_of_its_oxygens_on_Si": 0.57, "share_of_its_oxygens_on_Hf": 0.29}}, "Si_O_Si_bridges": 41, "oxygens_on_one_Si": 14, "O_O_bonds": 0}, "structure_from_the_learned_potentials": {"cell_angstrom": [10.5, 10.5, 29.0], "elements": "O O Si Si Si Si O Si O O O Si O O O O O O O O Si Si Si Si O O O O O O O Si O O O O O O Si O Si O O O Si Si Si Si O O Si Si Si O O O Si O O O O O O Si Si Si O O O O O O Hf O O O Hf O Hf O O Hf Hf O Hf O O O O Hf O Hf Hf O O O O O O O O O O O O O O O O Hf O O Hf Hf O Hf O O O O Hf Hf Hf O Hf Hf Hf Hf O O O O O O Hf O O O O Hf Hf O O Hf O Al O O O Al Li O Al O Al Al Al Li O O O O", "tags": "010000111110011101010010010000100010011011011011111011111011000100110000112111222221222122211122112221212111111212222112121212211211222112112121111111111111111111", "positions_angstrom": [[1.488, 1.186, 7.28], [3.566, 1.406, 10.21], [5.208, 3.607, 6.624], [2.001, 6.512, 8.845], [0.108, 1.765, 7.974], [2.524, 10.424, 7.054], [7.67, 5.514, 14.29], [10.036, 5.105, 18.548], [2.804, 3.423, 11.644], [2.88, 0.796, 12.683], [9.359, 4.572, 12.428], [10.142, 4.735, 8.274], [2.964, 9.984, 8.573], [9.88, 9.889, 10.546], [4.72, 9.442, 10.364], [9.301, 4.729, 17.16], [0.076, 7.246, 5.48], [8.914, 0.925, 14.598], [6.92, 10.474, 6.492], [5.254, 10.01, 12.818], [5.449, 0.636, 6.826], [6.545, 5.991, 6.765], [6.004, 3.413, 12.079], [3.738, 6.014, 6.489], [5.057, 3.62, 8.24], [6.277, 3.663, 10.476], [7.717, 6.801, 6.01], [5.443, 2.107, 6.147], [2.614, 6.814, 5.656], [1.752, 9.341, 6.122], [2.107, 7.264, 10.232], [5.653, 4.68, 9.303], [9.348, 0.839, 7.465], [1.266, 7.563, 7.848], [5.431, 7.536, 12.114], [9.539, 5.99, 7.454], [3.376, 6.123, 8.074], [4.92, 5.769, 10.277], [9.096, 5.509, 11.139], [9.103, 8.836, 6.595], [5.663, 9.081, 11.652], [0.216, 1.724, 9.609], [10.342, 3.314, 7.494], [8.212, 1.06, 10.455], [8.395, 4.195, 13.73], [9.23, 7.217, 6.409], [3.447, 1.972, 11.719], [5.887, 6.124, 11.561], [2.064, 6.069, 12.585], [9.242, 4.716, 9.69], [9.823, 1.069, 10.812], [4.172, 0.146, 9.451], [1.302, 7.122, 11.673], [5.221, 4.882, 12.535], [7.498, 6.023, 11.278], [1.575, 8.639, 12.152], [10.353, 1.117, 13.9], [7.96, 9.428, 8.689], [10.241, 1.522, 12.277], [7.233, 9.155, 11.19], [6.523, 4.466, 6.198], [3.907, 4.44, 6.061], [3.986, 0.092, 6.306], [8.223, 9.918, 10.204], [1.427, 7.761, 6.232], [8.323, 10.082, 7.263], [4.964, 2.209, 12.361], [10.241, 6.713, 11.276], [5.176, 6.732, 6.298], [1.083, 5.178, 8.885], [6.45, 5.825, 8.416], [5.37, 0.556, 8.446], [5.645, 4.437, 17.999], [3.629, 1.668, 15.246], [7.571, 4.286, 21.698], [0.553, 10.196, 14.048], [7.614, 1.305, 19.214], [8.702, 7.447, 17.816], [7.572, 8.067, 23.076], [0.576, 6.82, 21.495], [4.071, 4.292, 21.707], [5.822, 5.402, 21.981], [4.069, 8.07, 23.082], [9.316, 1.784, 17.885], [5.822, 0.158, 21.989], [0.571, 4.291, 21.707], [9.321, 1.521, 23.469], [2.686, 8.208, 19.573], [2.32, 1.526, 23.476], [4.071, 2.822, 23.1], [5.822, 1.523, 23.467], [4.195, 7.061, 19.428], [7.4, 6.9, 19.233], [5.777, 0.488, 19.854], [2.322, 9.218, 23.513], [2.321, 3.97, 23.52], [3.98, 0.434, 17.494], [0.168, 8.701, 19.104], [9.318, 3.966, 23.518], [0.574, 9.545, 21.697], [4.064, 1.573, 21.514], [9.591, 9.837, 16.93], [2.32, 6.776, 23.46], [5.991, 0.53, 15.019], [7.57, 1.568, 21.512], [9.102, 5.536, 19.789], [9.208, 3.51, 14.911], [5.827, 5.549, 19.851], [6.836, 5.901, 17.448], [8.226, 6.491, 15.955], [5.864, 8.109, 19.18], [4.059, 6.821, 21.496], [0.104, 8.078, 17.08], [0.573, 8.068, 23.081], [5.823, 9.214, 23.508], [2.321, 0.164, 21.994], [7.571, 9.541, 21.69], [1.302, 1.268, 17.032], [2.382, 5.635, 19.949], [4.07, 9.545, 21.697], [5.395, 1.578, 16.546], [0.571, 2.821, 23.101], [2.388, 4.423, 18.331], [9.322, 6.771, 23.449], [0.287, 0.193, 18.553], [9.321, 5.402, 21.981], [2.321, 5.408, 21.985], [3.914, 1.159, 19.4], [3.82, 3.054, 18.668], [5.824, 3.968, 23.519], [5.55, 3.486, 16.283], [2.128, 0.452, 19.752], [5.82, 6.774, 23.447], [0.573, 1.573, 21.514], [7.571, 2.819, 23.097], [3.925, 5.699, 17.856], [9.253, 0.312, 19.898], [9.32, 9.211, 23.506], [0.678, 6.31, 18.294], [7.936, 10.177, 15.803], [9.323, 0.158, 21.99], [6.711, 2.985, 18.807], [7.57, 6.815, 21.493], [10.277, 2.912, 16.574], [10.216, 6.814, 15.556], [1.164, 7.4, 19.785], [1.719, 9.173, 16.968], [0.476, 3.786, 18.757], [0.829, 2.225, 14.624], [2.056, 9.799, 13.373], [1.32, 9.234, 10.155], [1.664, 3.905, 16.467], [3.198, 4.745, 12.706], [3.183, 9.773, 14.738], [2.399, 2.95, 15.128], [4.453, 0.393, 14.064], [2.562, 0.072, 16.353], [1.235, 5.636, 14.758], [7.642, 8.306, 15.38], [7.273, 3.214, 13.005], [6.973, 0.542, 17.39], [2.928, 4.343, 14.309]]}, "structure_after_r2SCAN": {"cell_angstrom": [10.5, 10.5, 29.0], "elements": "O O Si Si Si Si O Si O O O Si O O O O O O O O Si Si Si Si O O O O O O O Si O O O O O O Si O Si O O O Si Si Si Si O O Si Si Si O O O Si O O O O O O Si Si Si O O O O O O Hf O O O Hf O Hf O O Hf Hf O Hf O O O O Hf O Hf Hf O O O O O O O O O O O O O O O O Hf O O Hf Hf O Hf O O O O Hf Hf Hf O Hf Hf Hf Hf O O O O O O Hf O O O O Hf Hf O O Hf O Al O O O Al Li O Al O Al Al Al Li O O O O", "tags": "010000111110011101010010010000100010011011011011111011111011000100110000112111222221222122211122112221212111111212222112121212211211222112112121111111111111111111", "positions_angstrom": [[1.488, 1.186, 7.28], [3.556, 1.409, 10.191], [5.208, 3.607, 6.624], [2.001, 6.512, 8.845], [0.108, 1.765, 7.974], [2.524, 10.424, 7.054], [7.642, 5.606, 14.203], [9.938, 5.266, 18.487], [2.799, 3.432, 11.592], [2.855, 0.803, 12.66], [9.333, 4.582, 12.405], [10.142, 4.735, 8.274], [2.964, 9.984, 8.573], [9.848, 9.919, 10.56], [4.713, 9.468, 10.393], [9.213, 4.893, 17.096], [0.076, 7.246, 5.48], [8.831, 0.987, 14.488], [6.92, 10.474, 6.492], [5.21, 10.005, 12.884], [5.449, 0.636, 6.826], [6.545, 5.991, 6.765], [5.984, 3.428, 12.068], [3.738, 6.014, 6.489], [5.057, 3.62, 8.24], [6.281, 3.669, 10.461], [7.717, 6.801, 6.01], [5.443, 2.107, 6.147], [2.614, 6.814, 5.656], [1.752, 9.341, 6.122], [2.084, 7.287, 10.221], [5.653, 4.68, 9.303], [9.348, 0.839, 7.465], [1.266, 7.563, 7.848], [5.428, 7.548, 12.097], [9.539, 5.99, 7.454], [3.376, 6.123, 8.074], [4.916, 5.779, 10.258], [9.083, 5.524, 11.127], [9.103, 8.836, 6.595], [5.639, 9.109, 11.698], [0.212, 1.728, 9.596], [10.342, 3.314, 7.494], [8.193, 1.097, 10.4], [8.349, 4.254, 13.708], [9.23, 7.217, 6.409], [3.432, 1.977, 11.706], [5.884, 6.138, 11.548], [2.07, 6.057, 12.53], [9.235, 4.724, 9.676], [9.795, 1.105, 10.797], [4.172, 0.146, 9.451], [1.289, 7.125, 11.673], [5.211, 4.895, 12.505], [7.491, 6.05, 11.228], [1.556, 8.64, 12.17], [10.296, 1.191, 13.868], [7.96, 9.428, 8.689], [10.22, 1.597, 12.235], [7.204, 9.222, 11.21], [6.523, 4.466, 6.198], [3.907, 4.44, 6.061], [3.986, 0.092, 6.306], [8.197, 9.949, 10.206], [1.427, 7.761, 6.232], [8.323, 10.082, 7.263], [4.954, 2.216, 12.319], [10.23, 6.724, 11.251], [5.176, 6.732, 6.298], [1.083, 5.178, 8.885], [6.45, 5.825, 8.416], [5.37, 0.556, 8.446], [5.453, 4.6, 17.842], [3.493, 1.678, 15.282], [7.488, 4.424, 21.644], [0.498, 10.267, 13.984], [7.514, 1.354, 19.148], [8.616, 7.573, 17.749], [7.489, 8.205, 23.023], [0.494, 6.958, 21.442], [3.989, 4.43, 21.654], [5.739, 5.541, 21.927], [3.987, 8.208, 23.029], [9.186, 1.969, 17.876], [5.739, 0.297, 21.936], [0.489, 4.429, 21.653], [9.238, 1.659, 23.416], [2.592, 8.348, 19.525], [2.238, 1.664, 23.423], [3.988, 2.96, 23.047], [5.739, 1.661, 23.413], [4.087, 7.196, 19.386], [7.293, 6.988, 19.162], [5.691, 0.596, 19.831], [2.239, 9.356, 23.46], [2.239, 4.109, 23.466], [3.956, 0.623, 17.496], [0.077, 8.843, 19.063], [9.235, 4.104, 23.465], [0.492, 9.683, 21.643], [3.981, 1.711, 21.46], [9.499, 10.006, 16.869], [2.237, 6.914, 23.407], [5.94, 0.674, 15.033], [7.487, 1.706, 21.458], [9.0, 5.663, 19.728], [9.105, 3.571, 14.915], [5.74, 5.619, 19.749], [6.767, 5.976, 17.346], [8.183, 6.597, 15.888], [5.774, 8.199, 19.12], [3.977, 6.959, 21.443], [-0.002, 8.268, 17.058], [0.491, 8.206, 23.028], [5.741, 9.352, 23.455], [2.239, 0.302, 21.941], [7.489, 9.679, 21.637], [1.242, 1.522, 17.027], [2.305, 5.786, 19.891], [3.987, 9.684, 21.644], [5.408, 1.748, 16.61], [0.488, 2.959, 23.048], [2.255, 4.63, 18.251], [9.24, 6.909, 23.395], [0.261, 0.355, 18.528], [9.239, 5.54, 21.927], [2.238, 5.546, 21.932], [3.857, 1.381, 19.384], [3.62, 3.269, 18.664], [5.742, 4.106, 23.466], [5.249, 3.65, 16.146], [2.08, 0.627, 19.695], [5.737, 6.912, 23.394], [0.49, 1.711, 21.461], [7.489, 2.957, 23.044], [3.803, 5.888, 17.749], [9.152, 0.398, 19.822], [9.237, 9.35, 23.453], [0.588, 6.459, 18.254], [7.849, 10.257, 15.728], [9.24, 0.296, 21.936], [6.276, 2.817, 18.402], [7.487, 6.953, 21.44], [10.189, 3.045, 16.576], [10.184, 6.955, 15.544], [1.069, 7.547, 19.752], [1.574, 9.49, 17.036], [0.368, 3.935, 18.682], [0.752, 2.308, 14.588], [2.021, 9.828, 13.395], [1.288, 9.263, 10.262], [1.544, 4.137, 16.351], [3.174, 4.734, 12.683], [3.121, 9.803, 14.774], [2.316, 3.013, 15.146], [4.41, 0.41, 14.139], [2.534, 0.292, 16.361], [1.209, 5.653, 15.011], [7.578, 8.392, 15.284], [7.25, 3.246, 12.988], [6.939, 0.515, 17.373], [2.971, 4.304, 14.271]]}, "run_times": ["melt and quench of 2 cells with the learned potential PET-MAD, 64 runs (162 atoms): 2,732 to 5,122 s each on 4 vCPUs (AMD EPYC, Intel Xeon).", "r²SCAN relaxation, 128 runs (162 atoms): 128 to 1,038 s each on 16 vCPUs (AMD EPYC, Intel Xeon).", "HSE06 single point, 4 runs (162 atoms): 562 to 957 s each on 16 vCPUs (AMD EPYC, Intel Xeon)."]}